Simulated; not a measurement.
{"formula": "Sr2Sb2O7", "space_group": "Imma", "property": "Seebeck coefficient against doping and temperature", "of": {"carriers": "holes"}, "method": {"name": "Boltzmann equation at a constant relaxation time, on r²SCAN's bands with spin–orbit coupling", "program": "The DFT code and BoltzTraP2 26.3.1"}, "notes": ["BoltzTraP2 interpolated the bands from 130 k-points that symmetry leaves distinct, and misses further points near the edges by about 1 meV.", "Each mass is that of one parabolic band with as many holes and the same conductivity or Seebeck coefficient.", "The values without an axis are for grains of all orientations side by side.", "While one sign of carrier conducts, the coefficient depends on how the relaxation time changes with energy, and not on its length. The second set of values has scattering in proportion to the density of states, which in doped crystals missed measurements by more, nearly always falling short, and sometimes had the wrong sign.", "The highest power factor is sought among the dopings of 10¹⁷ to 10²¹ per cm³ that give the coefficient the carriers' own sign, and leave the Fermi level within 0.5 eV of the gap.", "Doping only moves the Fermi level in the static crystal's bands, which is crude at 10²¹ per cm³. Phonon drag and polarons are left out, and whether the crystal can be so doped or so heated isn't calculated.", "The remaining notes are on the crystal's structure and ground state.", "The gap in r²SCAN is typically 20 to 30% too narrow, by our tests."], "caution": "Some of these results are doubtful; see the notes after them.", "values": {"net_doping_per_cm3": [1e+18, 1e+19, 1e+20, 1e+21], "seebeck_coefficient_microvolt_per_K": {"300 K": [656, 458, 265, 95], "600 K": [737, 538, 341, 150], "900 K": [777, 578, 380, 185]}, "seebeck_coefficient_with_scattering_by_density_of_states_microvolt_per_K": {"300 K": [586, 388, 200, 61], "600 K": [683, 485, 289, 107], "900 K": [731, 533, 335, 143]}, "seebeck_coefficient_by_axis_microvolt_per_K": {"a": {"300 K": [621, 423, 229, 62], "600 K": [713, 515, 319, 144], "900 K": [778, 579, 382, 198]}, "b": {"300 K": [649, 451, 258, 80], "600 K": [719, 520, 323, 129], "900 K": [760, 562, 364, 169]}, "c": {"300 K": [668, 471, 278, 109], "600 K": [751, 552, 355, 163], "900 K": [785, 587, 388, 191]}}, "conductivity_over_relaxation_time_1e18_per_ohm_m_s": {"300 K": [0.014, 0.14, 1.3, 11], "600 K": [0.011, 0.11, 1.0, 9.1], "900 K": [0.0081, 0.081, 0.8, 7.2]}, "conductivity_over_relaxation_time_by_axis_1e18_per_ohm_m_s": {"a": {"300 K": [0.0044, 0.044, 0.41, 2.4], "600 K": [0.0026, 0.026, 0.25, 1.9], "900 K": [0.0019, 0.019, 0.19, 1.6]}, "b": {"300 K": [0.016, 0.15, 1.5, 12], "600 K": [0.011, 0.11, 1.1, 8.6], "900 K": [0.0077, 0.076, 0.75, 6.4]}, "c": {"300 K": [0.021, 0.21, 2.1, 20], "600 K": [0.018, 0.18, 1.8, 17], "900 K": [0.015, 0.15, 1.5, 14]}}, "fermi_level_below_the_valence_band_top_eV": {"300 K": [-0.13, -0.07, -0.01, 0.08], "600 K": [-0.33, -0.21, -0.09, 0.06], "900 K": [-0.55, -0.37, -0.19, 0.01]}, "conductivity_mass_in_electron_masses": {"300 K": [2.1, 2.1, 2.1, 2.5], "600 K": [2.7, 2.7, 2.7, 3.1], "900 K": [3.5, 3.5, 3.5, 3.9]}, "seebeck_mass_in_electron_masses": {"300 K": [3.5, 3.5, 3.6, 3.4], "600 K": [3.3, 3.3, 3.3, 3.1], "900 K": [3.0, 3.0, 3.0, 2.8]}, "highest_power_factor_over_relaxation_time_1e10_W_per_m_K2_s": {"300 K": 13, "600 K": 21, "900 K": 25}, "doping_at_that_power_factor_per_cm3": {"300 K": 4e+20, "600 K": 7e+20, "900 K": 1e+21}, "seebeck_coefficient_at_that_power_factor_microvolt_per_K": {"300 K": 154, "600 K": 178, "900 K": 188}, "gap_of_these_bands_eV": 2.31}, "structure": {"cell": {"a": 7.483, "b": 10.4, "c": 7.713}, "sites": [["Sr", "4a", 0, 0, 0], ["Sr", "4c", 0.25, 0.25, 0.25], ["Sb", "4b", 0, 0, 0.5], ["Sb", "4d", 0.25, 0.25, 0.75], ["O", "4e", 0, 0.25, 0.8467], ["O", "8h", 0, 0.0913, 0.2819], ["O", "16j", 0.203, 0.1188, 0.5695]], "relaxed_in": "r²SCAN", "starting_structure": "a calculated one from the Materials Project"}, "ground_state": {"method": "r²SCAN", "program": "dft", "energy_above_hull_meV_per_atom": 0, "magnetic_order": "none"}, "notes_on_the_results": {"notes": ["The bands have a gap of 2.31 eV, against a gap of 2.30 eV without spin–orbit coupling.", "Within 0.3 eV of their top, the valence bands have maxima at the zone-boundary point k = (0.5, 0, 0.5) (2 valleys), at the zone-boundary point k = (0, 0.5, 0.5) (one valley, 0.18 eV lower) and at the zone-boundary point k = (0, 1, 0) (one valley, 0.29 eV lower). Here k is in the reciprocal axes of the conventional cell. Valleys with a barrier of under 15 meV between them count as one."], "on_the_method": {"known_error": "In our only tests with gaps over 1 eV in r²SCAN, on three oxides and TiCoSb, whose gaps reach 2.2 eV, it fell short of all 14 measured coefficients, typically by a third."}}, "run_times": {"this_property": ["r²SCAN+SOC single point with band energies, 3 runs (22 atoms, 3×3×3 k-mesh): from 24 s (bands at 31 k-points) to 71 s (bands at 112 k-points) on 16 vCPUs (AMD EPYC), summing to 2.0 min.", "BoltzTraP2, band interpolation and Boltzmann transport (22 atoms, 13 bands, 130 irreducible k-points): 4 s on 4 vCPUs (AMD EPYC).", "BoltzTraP2, band interpolation and search for valleys (22 atoms, 13 bands, 130 irreducible k-points): 2 s on 4 vCPUs (AMD EPYC).", "Together these used 33 vCPU-minutes."]}}